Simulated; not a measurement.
{"formula": "Ca2MnPt3Ga4", "space_group": "P-4m2", "property": "Bader charges", "method": {"name": "r²SCAN, with Bader's analysis of the density", "program": "our DFT code", "known_error": "In our tests on over 100 crystals, our DFT code's and VASP's mean charges of an element differed by 0.01 e in the median, and by about 0.3 e at most, in perchlorates, where our DFT code's match a calculation with all the electrons."}, "notes": ["Sites are numbered by element in the order of the structure's list, and are given only where an element's atoms differ by 0.05 e or more.", "A Bader charge is not an oxidation state: in a salt it's usually smaller, and in an alloy it also counts how the atoms share the space.", "Our own script averages the atoms' charges, and gives any maximum of the density on a bond between two like atoms of a non-metal or metalloid to those atoms.", "Electrons between the atoms, as in an electride, count as an atom's unless the density has a maximum there.", "The values leave out spin–orbit coupling.", "The remaining notes are on the crystal's structure and ground state.", "r²SCAN can give a metal moments that are too large, or that the real one lacks, and can choose the wrong order."], "caution": "The crystal's structure or ground state is in some doubt; see the notes after the results.", "structure": {"cell": {"a": 4.125, "c": 11.004}, "sites": [["Ca", "2g", 0, 0.5, 0.2526], ["Mn", "1a", 0, 0, 0], ["Pt", "1b", 0.5, 0.5, 0], ["Pt", "2g", 0, 0.5, 0.6338], ["Ga", "1c", 0.5, 0.5, 0.5], ["Ga", "1d", 0, 0, 0.5], ["Ga", "2g", 0, 0.5, 0.8609]], "relaxed_in": "r²SCAN", "starting_structure": "a calculated one from the Alexandria database"}, "values": {"mean_charges_e": {"Ca": 1.44, "Mn": 0.54, "Pt": -1.48, "Ga": 0.26}, "charges_of_unlike_sites_e": {"Pt1": -1.4, "Pt2": -1.53, "Ga1": 0.55, "Ga2": 0.56, "Ga3": -0.04}, "mean_basin_volumes_Å3": {"Ca": 13.6, "Mn": 14.8, "Pt": 27.0, "Ga": 16.1}}, "ground_state": {"method": "r²SCAN", "program": "our DFT code", "energy_above_hull_meV_per_atom": 28, "magnetic_order": "antiferromagnetic"}, "notes_on_the_results": {"notes": ["The remaining notes are on the crystal's structure and ground state.", "In its magnetic order, a distortion strains the crystal by up to 0.3% and shifts atoms by up to 0.01 Å, which is averaged out in the structure that is given."]}, "run_times": {"this_property": ["Our DFT code, r²SCAN single point with Bader charges (20 atoms, 240 k-points, spin-polarised): 2.5 min on 16 vCPUs (AMD EPYC)."]}}